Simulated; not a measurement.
{"property": "capture of carriers at a defect's level", "host": "zinc-blende CdTe", "formula": "CdTe", "space_group": "F-43m", "defect": "Cd on a site of Te", "symbol": "Cd_Te", "level": "(+2/+1)", "series": ["Capture at the levels of Cd_Te in zinc-blende CdTe", "Capture at the (+2/+1) level of Cd_Te in zinc-blende CdTe, alone and with a neighbouring defect", "Capture at the (+2/+1) level of defects on a site of Te in zinc-blende CdTe", "Capture at the (+2/+1) level of Cd on an anion's site, in several hosts"], "method": "Every value is calculated by DFT, and not measured, in our plane-wave PAW DFT code. Each is under its method's name: the screened hybrid HSE06; DD-r²SCAN, which is r²SCAN with a share of 1/ε∞ = 0.133 of unscreened exact exchange; the middle-range hybrid HISS; or plain r²SCAN, whose gap is too narrow. The cell has 216 sites, on r²SCAN's lattice, with one mean-value k-point and smooth cutoffs centred on 330 eV (HSE06 and HISS) and 540 eV (DD-r²SCAN and r²SCAN). The defect's runs and the band edges take large frozen cores for Cd and Te. Each charge's start came from a search of many sites, shapes and spins in r²SCAN and HSE06. HSE06 relaxed those starts. To find two states that a downhill path joins, one charge's structure is then given the other charge and relaxed. Each method relaxed both states at those spins, and followed each along the line through the minima, with closed shells kept unpolarised. Lower electronic states were searched for at both minima's structures, and not at the other points. The points take a looser SCF tolerance than the default, which moved a test's energy by under 0.2 meV. Where the carrier leaves its orbital on the defect, the difference of the two curves is extended as a straight line. Levels have Kumagai and Oba's correction (Phys. Rev. B 89, 195205), and count from that method's own band edges. The ions beyond the cell are added, as a second vibration that a point charge displaces, to the relaxation energies, Huang–Rhys factors, light, barriers and cross-sections. Cross-sections follow Alkauskas, Yan and Van de Walle (Phys. Rev. B 90, 075202), on each method's anharmonic curves. All take HSE06's electron–phonon coupling with the bands within 26 meV of the edge, uncorrected for the cell's charge, and a point charge's Sommerfeld factor at HSE06's harmonic mean mass. That analysis is by our own code. There is no spin–orbit coupling, dispersion term, vibrational entropy or narrowing of the gap by vibrations.", "lab_check": {"result": "This kind missed most of the marks that were set before it was compared with measurements. Only its levels passed. The figures are HSE06's, mostly for Si, Ge and GaN, and no gate oxide or silicon nitride was checked.", "levels": "Passed in HSE06 and DD-r²SCAN, and missed in the other two. 55 of 57 were found, and missed by 0.13 eV on average (10% of the gap), and by up to 0.67. DD-r²SCAN's missed by 0.13, HISS's by 0.18 and r²SCAN's by 0.28. Differences within a host missed by 0.14 eV, which is 90% of their mean size, though those over 0.2 eV had the right sign in 93% of pairs. The only three in oxides (Ga₂O₃ and ZnO) were all about 0.4 eV too shallow (34 to 71% of their depth). HSE06's gaps of GaN and AlN are 8% too narrow, and the other hybrids' 5 to 16% too wide. Oxides' gaps may be further off.", "relaxation_energies": "Missed. 20 were too large by 0.17 eV on average (53% of the measured mean), as an offset and not a factor, and the other hybrids' were larger still. In GaN about 0.07 eV of that comes from how the measured ones are defined. Changes within a host were good to 28%, and those over 0.1 eV had the right sign in 96% of pairs. Ten phonon energies were 37% too low, largely as they leave out the ions beyond the cell.", "light": "Missed. All 16 energies were too low, by 0.45 eV on average (17%; DD-r²SCAN's missed by 12% and HISS's by 11%) and by up to 1.3 in ZnO, though changes over 0.2 eV within a host all had the right sign. Ten widths in GaN were within 11% on average, but their order was unreliable.", "cross_sections": "Missed badly. 30 of 44 got a value. The 16 that release under three times their relaxation energy were off by a median factor of 10, and by up to 10⁵. The other 14 were off by a median factor of about 6,000, and by up to 10¹⁰ or more, nearly all too low, as were all 7 at attractive centres.", "barriers": "Missed. The cross-sections' own had a value for only 11, which missed by 0.02 eV on average, or as much as their size. Of the 16 classical barriers on the curves, 8 were under 0.1 eV, and the rest were 0.12 to 2.3 eV. So a high barrier or a small cross-section here doesn't show that the real capture is slow."}, "known_error": "A random sample, of 69 levels of 25 defects, was repeated in HSE06 in a cell about twice as large, at one k-point. In gaps over 2 eV the levels moved by 0.3% of the gap on average, the relaxation energies by 1.5% of their mean and the barriers by 5% of theirs. In narrower gaps those were 1.3%, 7% and 27%, the last mostly in a few cases. Cross-sections typically moved under twofold, but at worst by over 10⁵ (in Ge). By the later, fuller set of those repeats, about one in nine distances between the minima, and one in seven Huang–Rhys factors, moved by 10% or more. Searching 26 crossings in all coordinates changed their barriers by about 20% of their mean, and lowered 5 by over 0.1 eV. In a small cell, VASP's HSE06 repeated 172 sums of the two relaxation energies to 0.3% of their mean in the wider gaps, and to 0.5% in the narrower. In one more it ended in another electronic state, and was 55% higher. A barrier that rests on an extended curve is rough. Searching 47 defects again, with three times the random moves, found a state that was over 0.1 eV lower at 5 of their 154 stable charges (3%), all in oxides.", "definitions": "Q is the mass-weighted distance along the straight line from the higher charge's minimum (x = 0) to the lower's (x = 1). A charge's relaxation energy is its energy at the other's structure above its own minimum. Its phonon energy is from the cell's curvature along Q about that minimum, and its Huang–Rhys factor counts the phonons in its relaxation. A barrier on the curves is the least classical energy at which the two states meet, with the carrier at its band's edge. Tunnelling or a crossing off the line can make a real activation energy far lower, and a repulsive centre's field adds to it. Marcus's is (released − λ)²/4λ, for the mean relaxation energy λ, where the two are within twofold. A capture is inverted if it releases more than the final charge's relaxation energy. Light's energies are vertical ones, between the level and that band's edge. They're given where they lie in the gap and both charges keep the carrier on the defect, and don't show that it glows. A width is at half height, for a Gaussian. It takes one vibration along the line for all those in the cell, and so is narrower than they would give wherever soft and stiff ones both take part. A cross-section is for direct capture by many phonons alone, into one final structure, and is the coefficient over √(3kT/m), with the density-of-states mass. It leaves out capture through excited or hydrogen-like states, other vibrations, Auger capture and light, so a real one can be far larger. The carrier is taken to be in its band, though many oxides trap holes by themselves. A host's atom between the sites, with an empty site beside it, has sometimes just swung aside by about 1 Å, with its bonds whole. A small v is a vacancy.", "notes_with_values_in_HSE06_unless_they_name_another_method": ["Some of these results are doubtful; see the notes after them."], "band_gap_eV": {"HSE06": 1.51, "DD-r²SCAN": 1.8, "HISS": 1.85, "r²SCAN": 1.17}, "level_above_valence_band_eV": {"HSE06": 1.16, "DD-r²SCAN": 1.19, "HISS": 1.3, "r²SCAN": 0.82}, "distance_between_the_minima_u½Å": {"HSE06": 9.26, "DD-r²SCAN": 9.61, "HISS": 9.09, "r²SCAN": 16.41}, "longest_move_of_an_atom_Å": {"HSE06": 0.48, "DD-r²SCAN": 0.51, "HISS": 0.47, "r²SCAN": 1.26}, "part_of_each_relaxation_energy_from_ions_beyond_the_cell_eV": 0.04, "states": [{"charge": 2, "net_spin_μB": 0, "structure_in_HSE06": "One Cd lies on a 4-fold site of Te, with 4 Cd at 3.39 to 3.48 Å.", "relaxation_energy_eV": {"HSE06": 0.47, "DD-r²SCAN": 0.48, "HISS": 0.5, "r²SCAN": 0.42}, "phonon_energy_meV": {"HSE06": 5, "DD-r²SCAN": 5, "HISS": 6, "r²SCAN": 4}, "Huang_Rhys_factor": {"HSE06": 81.0, "DD-r²SCAN": 85.0, "HISS": 83.0, "r²SCAN": 95.0}}, {"charge": 1, "net_spin_μB": 1, "structure_in_HSE06": "One Cd lies 0.32 Å from a 4-fold site of Te, with 4 Cd at 2.82 to 3.59 Å.", "relaxation_is_a_rough_one_from_an_extended_curve_in": "HSE06, DD-r²SCAN, HISS and r²SCAN", "relaxation_energy_eV": {"HSE06": 0.68, "DD-r²SCAN": 0.74, "HISS": 0.73, "r²SCAN": 0.58}, "phonon_energy_meV": {"HSE06": 11, "DD-r²SCAN": 11, "HISS": 11, "r²SCAN": 13}, "Huang_Rhys_factor": {"HSE06": 63.0, "DD-r²SCAN": 67.0, "HISS": 64.0, "r²SCAN": 43.0}}], "electron_capture": {"reaction": "Cd_Te(+2) + e⁻ → Cd_Te(+1)", "centre": "attractive", "energy_released_eV": {"HSE06": 0.35, "DD-r²SCAN": 0.61, "HISS": 0.55, "r²SCAN": 0.35}, "barrier_rests_on_an_extended_curve_in": "HSE06, DD-r²SCAN and HISS", "barrier_on_the_curves_eV": {"HSE06": 0.03, "DD-r²SCAN": 0.0, "HISS": 0.01, "r²SCAN": 0.05}, "Marcus's_barrier_eV": {"HSE06": 0.02, "DD-r²SCAN": 0.0, "HISS": 0.0, "r²SCAN": 0.01}, "absorbed_light_that_frees_the_carrier_eV": {"HSE06": 0.82, "DD-r²SCAN": 1.08, "HISS": 1.05, "r²SCAN": 0.77}, "doubts_on_the_cross_section": "The coupling along the line is very weak, as it is where symmetry forbids it, so other vibrations, or a band just past the edge, may carry the capture. An attractive centre often captures much faster through its hydrogen-like states.", "direct_multiphonon_cross_section_at_300_K_cm²": {"HSE06": 1.1e-16, "DD-r²SCAN": 5.4e-16, "HISS": 3.6e-16}, "its_range_among_the_hybrids_in_decades": 0.7, "in_HSE06": {"coupling_eV_per_u½Å": 0.0005, "coupling_taken_at": "Cd_Te(+1)", "Sommerfeld_factor_at_300_K": 9.5, "coefficient_at_300_K_cm³_per_s": 4.1e-09, "cross_section_cm²": {"150 K": 9.4e-17, "450 K": 9e-17}, "its_activation_energy_near_300_K_eV": -0.01}}, "hole_capture": {"reaction": "Cd_Te(+1) + h⁺ → Cd_Te(+2)", "centre": "repulsive", "energy_released_eV": {"HSE06": 1.16, "DD-r²SCAN": 1.19, "HISS": 1.3, "r²SCAN": 0.82}, "barrier_on_the_curves_eV": {"HSE06": 0.59, "DD-r²SCAN": 0.71, "HISS": 0.81, "r²SCAN": 0.51}, "Marcus's_barrier_eV": {"HSE06": 0.15, "DD-r²SCAN": 0.14, "HISS": 0.19, "r²SCAN": 0.05}, "emitted_light_eV": {"HSE06": 0.69, "DD-r²SCAN": 0.71, "HISS": 0.8, "r²SCAN": 0.4}, "its_width_at_0_K_eV": {"HSE06": 0.14, "DD-r²SCAN": 0.14, "HISS": 0.15, "r²SCAN": 0.1}, "direct_multiphonon_cross_section_at_300_K_cm²": {"HSE06": 3.7e-24, "DD-r²SCAN": "under 1e-24", "HISS": "under 1e-24"}, "in_HSE06": {"coupling_eV_per_u½Å": 0.0065, "coupling_taken_at": "Cd_Te(+1)", "Sommerfeld_factor_at_300_K": 0.038, "coefficient_at_300_K_cm³_per_s": 4.8e-17, "cross_section_cm²": {"150 K": "under 1e-24", "450 K": 8e-22}}}, "agreement_between_methods": {"the_level_lies": {"in the gap's upper half": "HSE06, DD-r²SCAN, HISS and r²SCAN"}, "the_lower_barrier_on_the_curves_is": {"the electron's": "HSE06, DD-r²SCAN, HISS and r²SCAN"}, "the_electron's_capture_is": {"not inverted": "HSE06, DD-r²SCAN, HISS and r²SCAN"}, "the_hole's_capture_is": {"inverted": "HSE06, DD-r²SCAN, HISS and r²SCAN"}, "range_of_λ_among_the_hybrids_as_percent_of_its_mean": 6}, "atoms_in_HSE06": {"orbital_that_takes_the_carrier": "By Löwdin's projections at x = 0.4 and one k-point, which can make like atoms differ, it has 21% on Cd5 (mostly s), 20% on Cd1 (mostly p) and 18% on Cd3 (mostly s), and 9% on the half of the atoms that is furthest from the defect.", "bonds_and_near_distances_that_change_most_Å_from_+2_to_+1": ["Cd1–Cd5 3.484 → 2.825", "Cd3–Cd1 3.392 → 2.828", "Cd2–Cd1 3.391 → 3.592", "Cd4–Cd1 3.396 → 3.593", "Te4–Cd5 2.762 → 2.858", "Te2–Cd5 2.762 → 2.858"], "columns": "atom | place at x = 0, in Å from the defect's middle | move to x = 1, in Å | moments at x = 0 and 1, in μB | Bader charges likewise", "nearest_atoms": ["Cd1 | 0.00 0.00 0.00 | 0.03 -0.35 0.03 | 0.00 0.25 | 0.12 0.03", "Cd2 | -1.94 1.94 2.00 | 0.00 -0.03 0.00 | 0.00 0.00 | 0.56 0.58", "Cd3 | -1.94 -2.00 -1.94 | 0.17 0.40 0.18 | 0.00 0.18 | 0.56 0.45", "Cd4 | 2.00 1.94 -1.94 | 0.00 -0.03 0.00 | 0.00 0.00 | 0.56 0.58", "Cd5 | 2.01 -2.01 2.01 | -0.19 0.40 -0.19 | 0.00 0.19 | 0.57 0.45", "Te1 | -3.28 0.02 -3.28 | -0.09 0.00 -0.09 | 0.00 0.05 | -0.61 -0.61", "Te2 | -0.01 -3.34 3.34 | 0.08 0.03 -0.03 | 0.00 0.03 | -0.61 -0.62", "Te3 | 3.34 0.02 3.34 | 0.09 0.00 0.09 | 0.00 0.05 | -0.61 -0.61", "Te4 | 3.34 -3.34 -0.02 | -0.03 0.03 0.08 | 0.00 0.03 | -0.61 -0.62"]}, "curves_in_HSE06": {"columns": "x | Q in u½Å | the cell's energy in eV above its own minimum, of Cd_Te(+2) | of Cd_Te(+1). Brackets mark a point that the curve leaves out, as one charge's electrons are changing their state there or before it, and a dash one that wasn't obtained.", "points": ["-2.48 | -22.95 | 1.989 | (2.330)", "-1.86 | -17.22 | 1.083 | (1.519)", "-1.24 | -11.48 | 0.461 | (0.945)", "-0.62 | -5.74 | 0.112 | (0.615)", "0.00 | 0.00 | 0.000 | (0.480)", "0.20 | 1.85 | 0.012 | (0.420)", "0.40 | 3.70 | 0.053 | 0.286", "0.60 | 5.56 | 0.129 | 0.145", "0.80 | 7.41 | 0.250 | 0.041", "1.00 | 9.26 | 0.432 | 0.000", "1.38 | 12.79 | 1.027 | 0.204", "1.63 | 15.12 | 1.680 | 0.641", "1.89 | 17.53 | 2.648 | 1.433", "2.15 | 19.90 | 3.957 | 2.622"]}, "host_crystal": {"primitive_cell_Å": ["3.2787 -3.2787 0.0000", "-3.2787 0.0000 -3.2787", "3.2787 3.2787 0.0000"], "supercell_matrix": [[-3, -6, -3], [-3, 0, 3], [-3, 0, -3]], "nearest_image_Å": 19.7, "means_over_directions_in_r²SCAN": {"optical_permittivity": 7.52, "static_permittivity": 10.7, "mean_longitudinal_optical_phonon_meV": 20}, "masses_of_one_band_and_valley_in_HSE06": {"electron": {"density_of_states": 0.097, "harmonic_mean": 0.097}, "hole": {"density_of_states": 0.79, "harmonic_mean": 0.22}}}, "notes_on_the_results": {"notes_with_values_in_HSE06_unless_they_name_another_method": ["In r²SCAN an atom ended over 0.25 Å from its start, so the values are for another structure than HSE06's.", "In r²SCAN an atom moves by over 0.6 Å, so one straight vibration describes the change only roughly."]}, "run_times": ["HSE06 relaxation and search for lower electronic states in our DFT code, 3 runs (216 atoms): 32 to 65 s each on one H100.", "HSE06 in our DFT code: both charges' relaxations, the points of both curves, and the searches for lower electronic states (216 atoms): 399 s on one H100.", "HSE06 relaxation of the perfect supercell, and band edges in the primitive cell, in our DFT code (216 atoms): 21 s on one H100.", "HSE06 electron–phonon couplings with the band edges in our DFT code (216 atoms): 226 s on one H100.", "DD-r²SCAN in our DFT code: both charges' relaxations, the points of both curves, and the searches for lower electronic states (216 atoms): 1,174 s on one H100.", "DD-r²SCAN relaxation of the perfect supercell, and band edges in the primitive cell, in our DFT code (216 atoms): 25 s on one H100.", "HISS in our DFT code: both charges' relaxations, the points of both curves, and the searches for lower electronic states (216 atoms): 389 s on one H100.", "HISS relaxation of the perfect supercell, and band edges in the primitive cell, in our DFT code (216 atoms): 27 s on one H100.", "r²SCAN in our DFT code: both charges' relaxations, the points of both curves, and the searches for lower electronic states (216 atoms): 12,397 s on 32 vCPUs (Intel Xeon 6975P-C).", "r²SCAN relaxation of the perfect supercell, and band edges in the primitive cell, in our DFT code (216 atoms): 107 s on 32 vCPUs (Intel Xeon)."]}